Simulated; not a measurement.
{"formula": "Li2BaAl2Ge2", "space_group": "R-3m", "property": "electric field gradients and quadrupole couplings", "method": {"name": "r²SCAN", "program": "dft", "known_error": "In our tests on 74 crystals, 83 quadrupole couplings of various elements lay typically 10% from the measured ones, and within 25% four times in five, though small ones can be far off."}, "notes": ["The gradients are for atoms at rest. Vzz is the tensor's principal value of largest size. A coupling is the size of eQVzz/h, for the isotope's tabulated quadrupole moment Q (Stone, IAEA, INDC(NDS)-0833, 2021)."], "caution": "Some of these results are doubtful; see the notes after them.", "values": {"sites": {"Li": {"Vzz_1e21_V_per_m2": -0.06, "asymmetry": 0.0, "isotope": "7Li", "quadrupole_coupling_size_MHz": 0.061, "highest_NQR_line_MHz": 0.031}, "Ba": {"Vzz_1e21_V_per_m2": -2.16, "asymmetry": 0.0, "isotope": "137Ba", "quadrupole_coupling_size_MHz": 12.3, "highest_NQR_line_MHz": 6.17}, "Al": {"Vzz_1e21_V_per_m2": -0.34, "asymmetry": 0.0, "Vzz_axis": "along c (towards a neighbouring Al)", "isotope": "27Al", "quadrupole_coupling_size_MHz": 1.21, "highest_NQR_line_MHz": 0.363}, "Ge": {"Vzz_1e21_V_per_m2": -5.58, "asymmetry": 0.0, "isotope": "73Ge", "quadrupole_coupling_size_MHz": 26.5, "highest_NQR_line_MHz": 4.41}}}, "structure": {"cell": {"a": 4.352, "c": 26.627}, "sites": [["Li", "6c", 0, 0, 0.1489], ["Ba", "3a", 0, 0, 0], ["Al", "6c", 0, 0, 0.4474], ["Ge", "6c", 0, 0, 0.2491]], "relaxed_in": "r²SCAN", "starting_structure": "a calculated one from the Alexandria database"}, "ground_state": {"method": "r²SCAN", "program": "dft", "energy_above_hull_meV_per_atom": 0, "magnetic_order": "none"}, "notes_on_the_results": {"notes": ["By Löwdin's projections, Al's p orbital along the axis of Vzz holds 0.81 electrons, and the two across it 0.75 each on average. These counts move charge from anions to cations, so they compare only between sites with like neighbours, and to about 0.03 electron. In our tests an imbalance of under 0.2 electron followed the gradient poorly.", "At Li, Ba and Ge, a coarser mesh of k-points may change the gradient by up to a quarter, or by 0.04 × 10²¹ V/m² where it is small."]}, "run_times": {"this_property": ["r²SCAN single point with electric field gradients (7 atoms, 3,200 k-points): 14 s on 16 vCPUs (Intel Xeon).", "r²SCAN single point with electric field gradients (7 atoms, 1,350 k-points): 26 s on 4 vCPUs (Intel Xeon).", "r²SCAN single point (7 atoms, 722 k-points): 18 s on 4 vCPUs (Intel Xeon).", "Together these used 6.7 vCPU-minutes."]}}